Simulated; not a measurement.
{"formula": "CsSn2Br5", "space_group": "I4/mcm", "property": "Bader charges", "method": {"name": "r²SCAN+rVV10, with Bader's analysis of the density", "program": "our DFT code", "known_error": "In our tests on over 100 crystals, our DFT code's and VASP's mean charges of an element differed by 0.01 e in the median, and by about 0.3 e at most, in perchlorates, where our DFT code's match a calculation with all the electrons."}, "notes": ["A Bader charge is not an oxidation state: in a salt it's usually smaller, and in an alloy it also counts how the atoms share the space.", "Our own script averages the atoms' charges, and gives any maximum of the density on a bond between two like atoms of a non-metal or metalloid to those atoms.", "The values leave out spin–orbit coupling.", "The remaining notes are on the crystal's structure and ground state.", "The gap of a halide in r²SCAN+rVV10 is typically 25 to 35% too narrow, by our tests."], "values": {"mean_charges_e": {"Cs": 0.84, "Sn": 1.19, "Br": -0.64}, "mean_basin_volumes_Å3": {"Cs": 36.3, "Sn": 23.9, "Br": 37.2}}, "structure": {"cell": {"a": 8.443, "c": 15.165}, "sites": [["Cs", "4a", 0, 0, 0.25], ["Sn", "8h", 0.1818, 0.6818, 0], ["Br", "4c", 0, 0, 0], ["Br", "16l", 0.1582, 0.6582, 0.3698]], "relaxed_in": "r²SCAN+rVV10", "starting_structure": "a measured one from the Crystallography Open Database"}, "ground_state": {"method": "r²SCAN+rVV10", "program": "our DFT code", "energy_above_hull_meV_per_atom": 0, "magnetic_order": "none"}, "run_times": {"this_property": ["Our DFT code, r²SCAN+rVV10 single point with Bader charges (16 atoms, 75 k-points): 35 s on 4 vCPUs (AMD EPYC)."]}}